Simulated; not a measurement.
{"formula": "C26H28CoN2O10", "space_group": "P-1", "property": "effective masses", "method": {"name": "r²SCAN+rVV10 without spin–orbit coupling or phonons, as the bare bands' conductivity masses, averaged over each edge's carriers at 300 K", "program": "The DFT code and BoltzTraP2 26.3.1"}, "notes": ["A carrier's mass is the harmonic mean over directions.", "The distance to the next band is the least at one k-point, among the states within 0.1 eV of the edge.", "A density-of-states mass is that of one band with both spins which would hold as many carriers.", "The moments are held in their order, which a real crystal may have lost at 300 K. Another order, even of nearly the same energy, can halve or double a heavy mass.", "Values are capped at 50 mₑ. A heavier mass is only rough, and the interpolation's noise can make it far too light.", "Coordinates of k are in the reciprocal axes of the conventional cell.", "The remaining notes are on the crystal's structure and ground state.", "Without a U, the gap in r²SCAN+rVV10 of a compound with moments on an open d shell can be several times too narrow.", "r²SCAN+rVV10 can choose the wrong magnetic order, or give one to a crystal that really has none."], "caution": "Some of these results are doubtful; see the notes after them.", "values": {"electron_mass_mₑ": "over 50", "electron_masses_by_direction_mₑ": {"at 17° from b": "over 50", "at 23° from [111]": "over 50", "at 28° from [10−1]": "over 50"}, "electron_density_of_states_mass_mₑ": 13, "effective_density_of_conduction_states_at_300_K_per_cm3": 1.1e+21, "conduction_bottom_at": "zone-boundary point k = (0, 0, 0.5)", "distance_to_the_next_conduction_band_of_its_spin_eV": 0.46, "distance_to_the_conduction_bottom_of_the_other_spin_eV": 0.47, "hole_mass_mₑ": "over 50", "hole_masses_by_direction_mₑ": {"along [110]": "over 50", "at 6° from [1−10]": "over 50", "normal to the ab plane": "over 50"}, "hole_density_of_states_mass_mₑ": 12, "effective_density_of_valence_states_at_300_K_per_cm3": 1.1e+21, "valence_top_at": "zone-boundary point k = (0, 0.5, −0.5)", "distance_to_the_next_valence_band_of_its_spin_eV": 0.08, "distance_to_the_valence_top_of_the_other_spin_eV": 0.29}, "structure": {"cell": {"a": 6.194, "b": 6.866, "c": 15.363, "alpha": 98.64, "beta": 95.66, "gamma": 115}, "sites": [["N", "2i", 0.1808, 0.1291, 0.1326], ["H", "2i", 0.0003, 0.6336, 0.3078], ["H", "2i", 0.0557, 0.1349, 0.3408], ["H", "2i", 0.1375, 0.9479, 0.8194], ["H", "2i", 0.1047, 0.6784, 0.9364], ["H", "2i", 0.1477, 0.6782, 0.4682], ["H", "2i", 0.1537, 0.337, 0.9233], ["H", "2i", 0.1424, 0.181, 0.5884], ["H", "2i", 0.2702, 0.7869, 0.0314], ["H", "2i", 0.2641, 0.6954, 0.749], ["H", "2i", 0.3023, 0.5793, 0.5811], ["H", "2i", 0.299, 0.2339, 0.7505], ["H", "2i", 0.3803, 0.2867, 0.9318], ["H", "2i", 0.3838, 0.8651, 0.599], ["H", "2i", 0.483, 0.7819, 0.9031], ["Co", "1a", 0, 0, 0], ["C", "2i", 0.0563, 0.1099, 0.1999], ["C", "2i", 0.1639, 0.1546, 0.2887], ["C", "2i", 0.187, 0.6705, 0.3309], ["C", "2i", 0.2409, 0.6648, 0.1713], ["C", "2i", 0.2703, 0.6956, 0.4211], ["C", "2i", 0.3384, 0.6935, 0.2681], ["C", "2i", 0.3313, 0.2249, 0.6123], ["C", "2i", 0.4115, 0.2208, 0.309], ["C", "2i", 0.4211, 0.2033, 0.1527], ["C", "2i", 0.4186, 0.2519, 0.7021], ["C", "2i", 0.4558, 0.744, 0.5992], ["C", "2i", 0.4583, 0.7504, 0.7607], ["C", "2i", 0.4874, 0.2548, 0.5504], ["O", "2i", 0.0132, 0.5727, 0.1469], ["O", "2i", 0.199, 0.8209, 0.978], ["O", "2i", 0.2431, 0.28, 0.96], ["O", "2i", 0.3918, 0.7379, 0.1208], ["O", "2i", 0.3882, 0.2325, 0.4644]], "relaxed_in": "r²SCAN+rVV10", "starting_structure": "a measured one from the Crystallography Open Database"}, "ground_state": {"method": "r²SCAN+rVV10", "program": "dft", "energy_above_hull_meV_per_atom": 168, "magnetic_order": "ferromagnetic", "kind_of_order_is_decided_in_this_method": false}, "notes_on_the_results": {"notes": ["The conduction band comes within 0.02 eV of its bottom at a point near k = (0.19, 0.23, 0.14) too.", "Electrons, whose edge lies at the zone-boundary point k = (0, 0, 0.5): 200 mₑ at 17° from b, 380 at 23° from [111] and 540 at 28° from [10−1], with a harmonic mean of 310. Their band comes within 0.02 eV of that edge at a point near k = (0.19, 0.23, 0.14), where the gap counts as direct. Their density-of-states mass, that of one band with both spins which would hold as many carriers as all their valleys do, is 12.7 mₑ. At the edge's own wavevector, the next band of its spin lies 0.61 eV higher. Among the states within 0.1 eV of the edge, that vertical distance falls to about 0.46 eV. The other spin's edge lies about 0.47 eV higher.", "The valence band comes within 0.02 eV of its top at a point near k = (0.19, 0.23, 0.14) too.", "Holes, whose edge lies at the zone-boundary point k = (0, 0.5, −0.5): 57 mₑ along [110], 2400 at 6° from [1−10] and 8300 normal to the ab plane, with a harmonic mean of 170. Their band comes within 0.02 eV of that edge at a point near k = (0.19, 0.23, 0.14), where the gap counts as direct. Their density-of-states mass, that of one band with both spins which would hold as many carriers as all their valleys do, is 12.3 mₑ. At the edge's own wavevector, the next band of its spin lies 0.11 eV lower. Among the states within 0.1 eV of the edge, that vertical distance falls to about 0.08 eV. The other spin's edge lies about 0.29 eV lower.", "HSE06 puts the conduction bottom at zone-boundary point k = (0.5, 0, 0), so the electrons' masses may differ from these.", "HSE06 puts the valence top at zone-boundary point k = (0.5, 0, 0), so the holes' masses may differ from these.", "The gap of these bands, 1.76 eV, is well under HSE06's, 3.99, but HSE06 can overstate the gaps of such compounds, so either may be the nearer.", "The remaining notes are on the crystal's structure and ground state.", "The magnetic order is undecided, since the lowest states are too close to rank with confidence."], "on_the_method": {"known_error": "We have no test on magnets or on crystals of molecules or on bands as narrow as its electrons' and holes', whose masses depend strongly on the functional, and whose real carriers often hop as small polarons."}}, "run_times": {"this_property": ["r²SCAN+rVV10 single point with band energies, 5 runs (67 atoms, 72 k-points, spin-polarised): from 57 s (bands at 1 k-point) to 5.7 min (bands at 320 k-points) on 16 vCPUs, summing to 17 min.", "BoltzTraP2, band interpolation and Boltzmann transport (67 atoms, 6 bands, 58 irreducible k-points): 3 s on 4 vCPUs (AMD EPYC).", "Together these used 4.4 vCPU-hours."]}}